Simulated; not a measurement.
{"formula": "KNaUF6", "space_group": "P-3", "property": "relaxed structure and formation energy", "method": {"name": "r²SCAN+U (U = 1 eV on uranium)", "program": "dft", "known_error": "On oxides and halides of Ce and uranium in our tests, it missed measured formation enthalpies by 0.04 eV per atom on average."}, "notes": ["A learned potential took the relaxation's first steps, and DFT finished it. No distortion of lower symmetry was looked for, except any that an order of spins or orbitals brings, so the crystal may be unstable against one.", "The values with spin–orbit coupling rest on a further run, with no atom moved and the spins started along c. All the others leave it out.", "The hull is built from a list of measured and predicted phases of these elements, in the same method. Most of those were relaxed by a learned potential and then loosely by DFT, which in a few left the potential's cell as it was.", "The energies of the metals with a U, and of O₂, F₂ and Cl₂, each have a shift that is fitted to measured formation enthalpies.", "In our tests on fluorides of Cr and Co, the method favoured the metal's higher valence by about 0.2 eV per metal atom, which bears on the energy above the hull.", "A label such as F1 counts that element's sites, in the structure's order.", "The formation energy is relative to bcc K, bcc Na, uranium's fitted energy and F₂'s fitted energy.", "Our list of phases has no other structure of this formula, so none was compared.", "The moments on uranium are the spins alone, without the orbital moment, which opposes the spin and is usually as large or larger. The real moments on uranium, and their order, may be quite different, or they may vanish.", "Uranium has no stable isotope, so this crystal is radioactive.", "The formation energy isn't corrected for spin–orbit coupling.", "In our tests on UO₂, CeO₂ and CeF₃, the gap in r²SCAN+U was about 1 to 3 eV too narrow (against the measured gaps in Chen and Kaltsoyannis, J. Phys. Chem. C 126, 11426, 2022; Lukens et al., Chemical Science, 2023; and Itoh et al., Journal of Luminescence, 2009).", "With spin–orbit coupling a gap in r²SCAN+U is usually too narrow, so it needn't be nearer the real one than the gap without.", "r²SCAN+U can choose the wrong magnetic order, or give one to a crystal that really has none."], "caution": "Some of these results are doubtful; see the notes after them.", "values": {"formation_energy_eV_per_atom": -3.656, "energy_above_hull_meV_per_atom": 0, "band_gap_eV": 2.06, "gap_is_direct": true, "least_direct_gap_eV": 2.06, "density_g_per_cm3": 5.27, "volume_Å3_per_atom": 14.49, "magnetic_order": "antiferromagnetic", "kind_of_order_is_decided_in_this_method": false, "net_moment_μB_per_formula_unit": 0.0, "band_gap_with_spin_orbit_eV": 1.76, "dimensions_of_bonding": 3, "is_polar": false, "nearest_neighbours_Å": {"U–F": 2.23, "Na–F": 2.26, "K–F": 2.67}, "neighbours": {"K": "9 F (3 at 2.67, 3 at 2.76 and 3 at 2.81 Å)", "Na": "6 F (3 at 2.26 and 3 at 2.44 Å)", "U": "9 F (3 at 2.23, 3 at 2.37 and 3 at 2.42 Å) [UF₉ tricapped trigonal prism]", "F1": "2 U at 2.37 and 2.42 Å, 1 Na at 2.44 Å and 1 K at 2.81 Å", "F2": "1 U at 2.23 Å, 1 Na at 2.26 Å and 2 K at 2.67 and 2.76 Å"}, "shortest_distances_of_other_pairs_Å": {"Na–Na": 3.52, "Na–U": 3.69, "K–U": 3.8, "K–Na": 3.81, "K–K": 3.98}, "lowest_mixture_of_other_formulas": [{"formula": "Na2UF6", "space_group": "P3", "share_of_atoms": 0.5, "formation_energy_eV_per_atom": -3.619, "structure_is_from": "the Materials Project"}, {"formula": "K2UF6", "space_group": "Immm", "share_of_atoms": 0.5, "formation_energy_eV_per_atom": -3.667, "structure_is_from": "the Materials Project"}], "energy_above_that_mixture_meV_per_atom": -13}, "structure": {"cell": {"a": 6.225, "c": 7.77}, "sites": [["K", "2d", "1/3", "2/3", 0.1103], ["Na", "2c", 0, 0, 0.2736], ["U", "2d", "1/3", "2/3", 0.621], ["F", "6g", 0.0799, 0.39, 0.4027], ["F", "6g", 0.1097, 0.3849, 0.8212]], "relaxed_in": "r²SCAN+U (U = 1 eV on uranium)", "before_relaxation": {"source": "a guess, made by putting other elements into another crystal's structure, and relaxing or resizing it with learned potentials", "space_group": "P-3", "cell": {"a": 6.194, "c": 7.771}, "sites": [["K", "2d", "1/3", "2/3", 0.1109], ["Na", "2c", 0, 0, 0.2767], ["U", "2d", "1/3", "2/3", 0.6214], ["F", "6g", 0.0771, 0.3869, 0.4028], ["F", "6g", 0.1097, 0.3842, 0.8217]]}}, "notes_on_the_results": {"notes": ["The lowest orders that were compared lie within 1 meV per magnetic atom of each other, so in this method the crystal would order only below about 10 K, if at all, unless other pairs of spins couple more strongly.", "Through its 6 F, Na shares edges with 3 U, and corners with 3 U. Through its 9 F, U shares edges with 3 Na and 3 U, and corners with 3 Na. That count leaves out K.", "The K₂UF₆ in the mixture lies 3 meV per atom below a measured form, which is in space group P-62m (COD 2106848).", "The relaxed crystal is itself among the listed phases, one built by analogy with a form of KNaThF₆.", "The magnetic order is undecided, since the lowest states are too close to rank with confidence.", "The gap depends on the order: in r²SCAN+U and on the same k-points, another state, with a net moment of 2.0 μB per formula unit, has a gap that is 0.14 eV narrower.", "Occupations of the f shells' natural orbitals, out of 1 for each spin, with U = 1 eV on uranium: U, majority 1.00, 0.99, 0.07 × 2, 0.06 × 2, 0.05 and minority 0.06 × 2, 0.05 × 3, 0.03, 0.02. These 5f orbitals are found without spin–orbit coupling, which would mix them, so the real states are combinations of them.", "The electrons with a U may settle in several states, and this is the lowest that a search found in this cell.", "The band gap is direct, at M. The conduction bands are as low at L, to within 0.01 eV."]}, "run_times": {"relaxation_and_ground_state": ["The learned potential PET-OMat, first guess at the structure, which DFT may not use (18 atoms): 12 s on 4 vCPUs (AMD EPYC).", "r²SCAN+U single point, 10 runs: from 13 s (18 atoms, 24 k-points, light settings) to 44 s (18 atoms, 36 k-points, spin-polarised) on 4 vCPUs (Intel Xeon), summing to 4.5 min.", "r²SCAN+U single point, 6 runs (spin-polarised): from 21 s (36 atoms, 12 k-points, light settings) to 36 s (18 atoms, 144 k-points) on 16 vCPUs, summing to 2.9 min.", "r²SCAN+U search for the lowest filling of the orbitals, 2 runs (18 atoms, 12 k-points, spin-polarised, light settings): 15 to 16 s each on 4 vCPUs (Intel Xeon).", "r²SCAN+U relaxation (18 atoms, 36 k-points, spin-polarised, 6 steps): 49 s on 16 vCPUs (Intel Xeon).", "r²SCAN+U single point with band energies, 2 runs (18 atoms, 144 k-points, spin-polarised): 62 s (bands at 75 k-points) and 75 s (bands at 84 k-points) on 16 vCPUs (Intel Xeon).", "r²SCAN+U single point with band energies (18 atoms, 24 k-points, bands at 10 k-points, spin-polarised): 29 s on 4 vCPUs (Intel Xeon).", "r²SCAN+U+SOC single point with band energies, 2 runs (18 atoms, 24 k-points): 73 s (bands at 10 k-points) and 9.2 min (with a search for the band edges over many further k-points) on 16 vCPUs (Intel Xeon).", "Together these used 4.8 vCPU-hours."]}}